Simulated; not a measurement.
{"formula": "Li2B6O9F2", "space_group": "Cc", "property": "Bader charges", "method": {"name": "r²SCAN, with Bader's analysis of the density", "program": "our DFT code", "known_error": "In our tests on over 100 crystals, our DFT code's and VASP's mean charges of an element differed by 0.01 e in the median, and by about 0.3 e at most, in perchlorates, where our DFT code's match a calculation with all the electrons."}, "notes": ["Sites are numbered by element in the order of the structure's list, and are given only where an element's atoms differ by 0.05 e or more.", "A Bader charge is not an oxidation state: in a salt it's usually smaller, and in an alloy it also counts how the atoms share the space.", "Our own script averages the atoms' charges, and gives any maximum of the density on a bond between two like atoms of a non-metal or metalloid to those atoms.", "The remaining notes are on the crystal's structure and ground state.", "The gap in r²SCAN is typically 20 to 30% too narrow, by our tests."], "structure": {"cell": {"a": 4.817, "b": 16.19, "c": 10.027, "beta": 91.91}, "sites": [["Li", "4a", 0, 0.036, 0], ["Li", "4a", 0.0807, 0.2545, 0.17], ["B", "4a", -0.007, 0.0951, 0.707], ["B", "4a", 0.039, 0.3683, 0.6027], ["B", "4a", 0.2295, 0.2573, 0.4608], ["B", "4a", 0.245, 0.4663, 0.765], ["B", "4a", 0.3429, 0.1634, 0.8754], ["B", "4a", 0.4835, 0.148, 0.3419], ["O", "4a", 0.0235, 0.269, 0.3651], ["O", "4a", 0.1549, 0.4178, 0.868], ["O", "4a", 0.1813, 0.153, 0.7664], ["O", "4a", 0.192, 0.4442, 0.6355], ["O", "4a", 0.2514, 0.3057, 0.5701], ["O", "4a", 0.342, 0.1174, 0.9892], ["O", "4a", 0.3822, 0.1636, 0.2157], ["O", "4a", 0.3951, 0.4656, 0.3027], ["O", "4a", 0.4248, 0.1974, 0.4483], ["F", "4a", 0.1241, 0.054, 0.6004], ["F", "4a", 0.2654, 0.3597, 0.1516]], "relaxed_in": "r²SCAN", "starting_structure": "a calculated one from the Materials Project"}, "values": {"mean_charges_e": {"Li": 0.92, "B": 2.44, "O": -1.64, "F": -0.87}, "charges_of_unlike_sites_e": {"B1": 2.49, "B2": 2.44, "B3": 2.43, "B4": 2.43, "B5": 2.43, "B6": 2.43}, "mean_basin_volumes_Å3": {"Li": 3.4, "B": 1.4, "O": 16.5, "F": 15.6}}, "ground_state": {"method": "r²SCAN", "program": "our DFT code", "energy_above_hull_meV_per_atom": 0, "magnetic_order": "none"}, "run_times": {"this_property": ["Our DFT code, r²SCAN single point with Bader charges (38 atoms, 108 k-points): 29 s on 16 vCPUs (AMD EPYC)."]}}